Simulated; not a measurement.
{"formula": "Sn(IO3)4", "space_group": "P-1", "property": "orbital make-up of the electronic states", "method": {"name": "r²SCAN+rVV10, with Löwdin's projections of the states", "program": "our DFT code", "known_error": "In our tests on 61 crystals, our DFT code and VASP agreed within 0.05 eV on a centre and 1 point on a share nine times in ten, but another choice of orbitals often changes a share by 10 to 60% of itself, and typically moves a centre by 0.1 eV, or by 0.3 for an early metal's d and 0.7 for a metal's p."}, "notes": ["Our DFT code projects the states on free atoms' orbitals, made orthogonal by Löwdin's method, and our own script averages over energy, so counts and shares are approximate.", "A shell's centre is the mean energy of the middle 80% of its filled states, over all its element's atoms, and its marks are the means around their 10% and 90% points. Its count includes its share of the bonds, so a formally empty shell has one too.", "What a shell has below the lowest energy that is counted, as in the 2s bands of N, O and F, is left out, so its count can be short.", "Energies are from the valence-band top, and states are counted down to −12 eV, or −17 for Sn 5s. A shell may have gaps between its marks, so its centre is a mean and needn't be a level. Weight in a distant band can pull a mark far out, and the centre too.", "The shares of the highest filled and the lowest empty state are means over any states that are degenerate with them. Those within 0.3 eV can differ, since a flatter band nearby can outweigh that state.", "The rest of the states lies in shells that aren't named, such as most elements' outer s, or in no orbital, as between the atoms.", "These states are calculated without spin–orbit coupling, which would split I 5p and Sn 5p.", "The remaining notes are on the crystal's structure and ground state.", "The gap in r²SCAN+rVV10 is typically 20 to 30% too narrow, by our tests."], "values": {"filled_shells": {"Sn 5s": {"electrons_per_atom": 0.6, "centre_eV": -7.37, "lower_mark_eV": -11.2, "upper_mark_eV": -3.3}, "Sn 5p": {"electrons_per_atom": 0.9, "centre_eV": -4.94, "lower_mark_eV": -8.6, "upper_mark_eV": -2.2}, "I 5p": {"electrons_per_atom": 2.2, "centre_eV": -5.15, "lower_mark_eV": -7.7, "upper_mark_eV": -1.9}, "O 2p": {"electrons_per_atom": 4.9, "centre_eV": -2.45, "lower_mark_eV": -6.1, "upper_mark_eV": -0.6}}, "shares_within_0.3_eV_of_the_valence_band_top_percent": {"O 2p": 81, "I 5p": 8, "the rest": 11}, "shares_within_0.3_eV_of_the_conduction_band_bottom_percent": {"I 5p": 43, "O 2p": 26, "Sn 5s": 14, "the rest": 17}, "shares_of_the_highest_filled_state_percent": {"O 2p": 80, "I 5p": 7, "the rest": 12}, "shares_of_the_lowest_empty_state_percent": {"I 5p": 43, "O 2p": 25, "Sn 5s": 14, "the rest": 17}}, "structure": {"cell": {"a": 5.054, "b": 6.196, "c": 8.338, "alpha": 88.43, "beta": 88.81, "gamma": 89.26}, "sites": [["Sn", "1a", 0, 0, 0], ["I", "2i", 0.0142, 0.2946, 0.6544], ["I", "2i", 0.4969, 0.2293, 0.2598], ["O", "2i", 0.1435, 0.2515, 0.8605], ["O", "2i", 0.1585, 0.563, 0.6209], ["O", "2i", 0.2143, 0.0563, 0.2], ["O", "2i", 0.2672, 0.1377, 0.5533], ["O", "2i", 0.3057, 0.7996, 0.9261], ["O", "2i", 0.3479, 0.4818, 0.2094]], "relaxed_in": "r²SCAN+rVV10", "starting_structure": "a measured one from the Crystallography Open Database"}, "ground_state": {"method": "r²SCAN+rVV10", "program": "our DFT code", "energy_above_hull_meV_per_atom": 4, "magnetic_order": "none"}, "run_times": {"this_property": ["Our DFT code, r²SCAN+rVV10 single point with density of states (17 atoms, 60 k-points, 693-point k-mesh for the density of states): 45 s on 16 vCPUs (AMD EPYC)."]}}